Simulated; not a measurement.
{"formula": "KSrPSe4", "space_group": "P2_1/m", "property": "electric field gradients and quadrupole couplings", "method": {"name": "r²SCAN+rVV10", "program": "dft", "known_error": "In our tests on 74 crystals, 83 quadrupole couplings of various elements lay typically 10% from the measured ones, and within 25% four times in five, though small ones can be far off."}, "notes": ["The gradients are for atoms at rest. Vzz is the tensor's principal value of largest size. A coupling is the size of eQVzz/h, for the isotope's tabulated quadrupole moment Q (Stone, IAEA, INDC(NDS)-0833, 2021). A site's number counts its element's sites in the structure's order.", "The remaining notes are on the crystal's structure and ground state.", "The gap in r²SCAN+rVV10 is typically 20 to 30% too narrow, by our tests."], "caution": "Some of these results are doubtful; see the notes after them.", "values": {"sites": {"K": {"Vzz_1e21_V_per_m2": 0.93, "asymmetry": 0.95, "Vzz_axis": "at 64° to its shortest bond (to Se)", "isotope": "39K", "quadrupole_coupling_size_MHz": 1.36, "highest_NQR_line_MHz": 0.778}, "Sr": {"Vzz_1e21_V_per_m2": -3.18, "asymmetry": 0.63, "isotope": "87Sr", "quadrupole_coupling_size_MHz": 23.4, "highest_NQR_line_MHz": 3.77}, "P": {"Vzz_1e21_V_per_m2": 0.7, "asymmetry": 0.8}, "Se1": {"Vzz_1e21_V_per_m2": 46.5, "asymmetry": 0.0}, "Se2": {"Vzz_1e21_V_per_m2": 45.3, "asymmetry": 0.03}, "Se3": {"Vzz_1e21_V_per_m2": 46.3, "asymmetry": 0.02}}}, "structure": {"cell": {"a": 6.904, "b": 6.951, "c": 8.912, "beta": 107.52}, "sites": [["K", "2e", 0.276, 0.25, 0.0695], ["Sr", "2e", 0.2318, 0.25, 0.5501], ["P", "2e", 0.7991, 0.25, 0.6983], ["Se", "2e", 0.6023, 0.25, 0.8514], ["Se", "2e", 0.6282, 0.25, 0.4443], ["Se", "4f", 0.0023, -0.0018, 0.7466]], "relaxed_in": "r²SCAN+rVV10", "starting_structure": "a calculated one, made by putting other elements into a structure from the Materials Project or the Crystallography Open Database and relaxing it with the learned potential PET-OMat"}, "ground_state": {"method": "r²SCAN+rVV10", "program": "dft", "energy_above_hull_meV_per_atom": 0, "magnetic_order": "none"}, "notes_on_the_results": {"notes": ["Where the asymmetry is near 1, Vzz's sign and axis say little."]}, "run_times": {"this_property": ["r²SCAN+rVV10 single point with electric field gradients (14 atoms, 96 k-points): 12 s on 16 vCPUs (Intel Xeon)."]}}